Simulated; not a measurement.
{"formula": "SrAu6In4", "space_group": "P-6", "property": "surface energy and work function", "of": {"face": "(1 1 -2 0)", "terminations": ["In, with In at 0.55 Å and Au at 1.01 Å beneath it as cut", "SrIn, with Au at 0.52 Å beneath it as cut"]}, "method": {"name": "r²SCAN on a slab", "program": "dft", "known_error": "In our r²SCAN tests, work functions were 0.2 eV too low on average and up to 0.7 (37 faces of 16 crystals), and five elements' mean surface energies within 21% of measurement; compounds' are untested."}, "notes": ["The surface stress is rough: in our test on one face of a metal, it went from 0.8 to 1.9 N/m with the mesh and the thickness.", "The cut breaks 16.2 Au–In (2.67 to 3.08 Å), 6.5 Sr–In (3.63 Å), 4.9 Sr–Au (3.39 to 3.54 Å), 3.2 Au–Au (2.95 Å) and 3.2 In–In (3.32 Å) bonds per nm², for the two new faces together.", "The slab's two sides differ, so its energy and stress are their means, and any pair of numbers is in the order of the terminations.", "The slab is bare and stoichiometric. A learned potential (PET-OMat) chose its cut and starting positions, from which r²SCAN relaxed it, with its middle held. A reconstruction may have been missed, and no other thickness was tried.", "The values leave out spin–orbit coupling."], "structure": {"cell": {"a": 7.885, "c": 4.509}, "sites": [["Sr", "1a", 0, 0, 0], ["Au", "3j", 0.4711, 0.1013, 0], ["Au", "3k", 0.1292, 0.3914, 0.5], ["In", "1c", "1/3", "2/3", 0], ["In", "3k", 0.404, 0.2871, 0.5]], "relaxed_in": "r²SCAN", "starting_structure": "a calculated one from the Alexandria database", "slab": {"atoms": 33, "thickness_A": 11.8, "surface_cell": {"a": 4.51, "b": 13.66, "gamma": 90.0}}}, "values": {"mean_surface_energy_J_per_m2": 0.68, "work_function_eV": [4.19, 3.37], "mean_tensile_surface_stress_averaged_over_directions_N_per_m": 0.8, "outer_atoms_move_out_from_slab_middle_A": [{"In": -0.09}, {"Sr": -0.16, "In": -0.32}]}, "ground_state": {"method": "r²SCAN", "program": "dft", "energy_above_hull_meV_per_atom": 34, "magnetic_order": "none"}, "notes_on_the_results": {"notes": ["Another cut of this face gives 0.69 J/m², as the mean of its two sides."]}, "run_times": {"this_property": ["The learned potential PET-OMat, first guess at the structure, which DFT may not use (11 atoms): 11 s on 4 vCPUs (AMD EPYC).", "The learned potential PET-OMat, screening and relaxations of candidate slabs, 3 runs (at most 112 atoms): from 77 s (1 face) to 3.8 min (14 faces) on 16 vCPUs, summing to 6.7 min.", "r²SCAN relaxation in a fixed cell, 5 runs (cell with vacuum): from 74 s (33 atoms, 25 k-points, 5 steps) to 8.9 min (66 atoms, 16 k-points, 6 steps) on 16 vCPUs (Intel Xeon), summing to 17 min.", "r²SCAN single point, 10 runs: from 24 s (11 atoms, 735 k-points) to 6.8 min (66 atoms, 24 k-points, cell with vacuum) on 16 vCPUs (Intel Xeon), summing to 21 min.", "Together these used 12 vCPU-hours.", "These runs were for 5 cuts of its faces together."]}}